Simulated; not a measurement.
{"formula": "Sr3InN", "space_group": "Pm-3m", "property": "relaxed structure and formation energy", "method": {"name": "r²SCAN+rVV10", "program": "dft"}, "notes": ["A learned potential took the relaxation's first steps, and DFT finished it. No distortion of lower symmetry was looked for, except any that an order of spins or orbitals brings, so the crystal may be unstable against one.", "The hull is built from a list of measured and predicted phases of these elements, in the same method. Most of those were relaxed by a learned potential and then loosely by DFT, which in a few left the potential's cell as it was.", "The states at the Fermi level are averaged over about 0.1 eV.", "The formation energy is relative to fcc Sr (ferromagnetic in r²SCAN+rVV10, unlike the real metal; the moments lower that metal by about 8 meV per Sr atom), fcc In and N₂ molecules.", "Our list of phases has no other structure of this formula, so none was compared.", "r²SCAN+rVV10 can give a metal moments that are too large, or that the real one lacks, and can choose the wrong order."], "caution": "Some of these results are doubtful; see the notes after them.", "structure": {"cell": {"a": 5.256}, "sites": [["Sr", "3c", 0, 0.5, 0.5], ["In", "1a", 0, 0, 0], ["N", "1b", 0.5, 0.5, 0.5]], "relaxed_in": "r²SCAN+rVV10", "before_relaxation": {"source": "a calculated one from the Alexandria database", "space_group": "Pm-3m", "cell": {"a": 5.314}, "sites": [["Sr", "3c", 0, 0.5, 0.5], ["In", "1a", 0, 0, 0], ["N", "1b", 0.5, 0.5, 0.5]]}}, "values": {"formation_energy_eV_per_atom": -0.634, "energy_above_hull_meV_per_atom": 52, "cohesive_energy_eV_per_atom": 3.29, "band_gap_eV": 0.0, "states_at_fermi_level_per_eV_per_atom": 0.55, "unenhanced_sommerfeld_coefficient_mJ_per_K2_per_mol_of_atoms": 1.29, "density_g_per_cm3": 4.48, "volume_Å3_per_atom": 29.05, "magnetic_order": "antiferromagnetic", "kind_of_order_is_decided_in_this_method": true, "net_moment_μB_per_formula_unit": 0.0, "dimensions_of_bonding": 3, "is_polar": false, "nearest_neighbours_Å": {"Sr–N": 2.63, "Sr–In": 3.72}, "neighbours": {"Sr": "2 N at 2.63 Å (180° apart), 8 Sr at 3.72 Å and 4 In at 3.72 Å", "In": "12 Sr at 3.72 Å [cuboctahedron]", "N": "6 Sr at 2.63 Å [NSr₆ octahedron]"}, "lowest_mixture_of_other_formulas": [{"formula": "Sr4In2N", "space_group": "I4_1/amd", "share_of_atoms": 0.7, "formation_energy_eV_per_atom": -0.67, "structure_is_from": "the Materials Project"}, {"formula": "Sr2N", "space_group": "R-3m", "share_of_atoms": 0.3, "formation_energy_eV_per_atom": -0.724, "structure_is_from": "the Materials Project"}], "energy_above_that_mixture_meV_per_atom": 52}, "notes_on_the_results": {"notes": ["In its magnetic order, a distortion strains the crystal by up to 1.2%, which is averaged out in the structure that is given."], "on_the_method": {"known_error": "On compounds with a large volume per atom in our tests, it missed measured formation enthalpies by 0.06 eV per atom and volumes by 1.7% on average. Its competing phases and elements may have used any of our builds. Put on one zero, their energies agreed within 0.13 meV per atom in nine of ten, but about one magnetic run in fifty ended in another state."}}, "run_times": {"relaxation_and_ground_state": ["The learned potential PET-MAD, first guess at the structure, which DFT may not use (5 atoms): 16 s on 4 vCPUs (AMD EPYC).", "r²SCAN+rVV10 single point, 9 runs: from 5 s (5 atoms, 256 k-points, light settings) to 16 s (10 atoms, 128 k-points, spin-polarised, light settings) on 4 vCPUs (AMD EPYC), summing to 1.9 min.", "r²SCAN+rVV10 single point (10 atoms, 294 k-points, spin-polarised): 8 s on 16 vCPUs (AMD EPYC).", "r²SCAN+rVV10 relaxation (5 atoms, 256 k-points, spin-polarised, 4 steps): 20 s on 4 vCPUs (AMD EPYC).", "r²SCAN+rVV10 relaxation (10 atoms, 128 k-points, spin-polarised, 4 steps): 11 s on 16 vCPUs (AMD EPYC).", "r²SCAN+rVV10 single point with band energies (10 atoms, 294 k-points, bands at 108 k-points, spin-polarised): 16 s on 16 vCPUs (AMD EPYC).", "Together these used 19 vCPU-minutes."]}}